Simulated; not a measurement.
{"formula": "SrMg3SiN4", "space_group": "I4_1/a", "property": "the band gap in LAK, TASK, mTASK or HLE17, semilocal stand-ins for a hybrid", "method": {"name": "a meta-GGA made for gaps, starting from the crystal as relaxed in r²SCAN", "program": "VASP 6.6.1", "settings": {"functional": "LAK"}, "run_in": "LAK", "in_general": "Each meta-GGA is self-consistent on the ground state's structure and magnetic order, without spin–orbit coupling. Against measured gaps, our mean signed errors for s–p semiconductors and for insulators over 4.5 eV were: TASK +0.1 and −0.5 eV, mTASK +0.4 and +0.5, LAK −0.2 and −2.4, HLE17 −0.3 and −1.7, and r²SCAN −0.6 and −2.5. All were low for oxides with empty d shells, and TASK averaged −0.7 in oxides and fluorides. VASP gives the levels, and our own scripts find the band edges. Any check in GPAW calls Libxc through a wrapper of our own for LAK and HLE17, and makes some of its PAW files afresh."}, "structure": {"origin_choice": 2, "cell": {"a": 11.519, "c": 13.543}, "sites": [["Sr", "16f", 0.2393, 0.0113, 0.3248], ["Mg", "16f", 0.0032, 0.3898, 0.8204], ["Mg", "16f", 0.0213, 0.4104, 0.5604], ["Mg", "16f", 0.0264, 0.4044, 0.0621], ["Si", "16f", 0.0358, 0.427, 0.3064], ["N", "16f", 0.0436, 0.096, 0.4171], ["N", "16f", 0.0531, 0.0767, 0.2001], ["N", "16f", 0.0804, 0.0749, 0.6856], ["N", "16f", 0.0934, 0.086, 0.9485]], "relaxed_in": "r²SCAN", "starting_structure": "a measured one from the Crystallography Open Database"}, "values": {"band_gap_in_LAK_in_eV": 3.45, "excess_of_the_least_direct_gap_over_the_band_gap_in_LAK_in_eV": 0.33}, "notes_on_the_results": {"notes": ["Band gap in LAK, by VASP, on the structure that r²SCAN gave: 3.45 eV, indirect, from a point near k = (0.08, 0, 0.92) to Γ. The least direct gap is 3.78 eV, at a point near k = (0, 0, 0.17). Here k is in the reciprocal axes of the conventional cell.", "Band gap in r²SCAN itself, by our DFT code in the ground state: 3.16 eV, indirect, from a point near k = (0, 0, 0.83) to Γ."]}, "run_times": {"this_calculation": ["VASP, LAK ground state and band-edge search (72 atoms, 16 k-points): 1.8 h on 16 vCPUs (AMD EPYC)."]}}